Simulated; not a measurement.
{"material": "K₀.₅Ag₀.₅NbO₃/KNbO₃ on NdScO₃(001)", "family": "junctions of perovskite oxides", "design": {"substrate": "NdScO3", "face": "001", "first": "K0.5Ag0.5NbO3", "second": "KNbO3"}, "junction": "K₀.₅Ag₀.₅NbO₃/KNbO₃ on NdScO₃(001)", "structure": "perovskite", "substrate": "NdScO₃", "face": "(001)", "method": {"program": "dft", "version": "0.2.0 for most permittivities and relaxations of superlattices", "settings": "PAW at 520 eV. Each layer is relaxed in r²SCAN as a strained bulk crystal. Its band edges are those of a dielectric-dependent hybrid, which is PBE0 with its share of exact exchange set once to the inverse of the layer's electronic permittivity in r²SCAN. r²SCAN adds the shifts from a finer k-mesh and from spin–orbit coupling. The potentials at the atoms of an r²SCAN superlattice line up the two layers, whose middles are held while the interfaces relax, and the barriers are the mean of its two interfaces'."}, "check_against_measurements": {"summary": "The barrier for holes was compared with five measured junctions (Schafranek et al., 2011; Treske et al., 2015; Baniecki et al., 2017; Kim et al., 2019; Hoffmann et al., 2026), which are too few for a verdict. Two of the five are photoemission values that their authors think 0.3 and 0.4 eV too small, and two more junctions were left out since laboratories disagree. Its mean error was 0.58 eV in a value, more than the measured values' mean size of 0.34 eV, and 0.43 eV in a change between two junctions, which beats predicting no change (0.73 eV) only through one of the five. Two barriers calculated as 1.1 eV were measured as 0.16 and 0.30 eV, and one calculated as −0.54 eV as 0.15 eV. HSE06, which hadn't been chosen beforehand, did better on the same five, with 0.37 eV in a value and 0.16 eV in a change. The barrier for electrons did worse than predicting no change, with a mean error of 1.2 eV on six junctions, whose values were derived from valence offsets and gaps, or from tunnelling fits that their authors call underestimates (Kim et al., 2017 and 2019; Cho et al., 2021). Alloys and the gaps are unchecked.", "properties": {"barrier for holes": {"bar": "missed, with too few cases, an error in a change of 0.43 eV, against a bar of 0.35 and 0.73 for predicting no change, and an error in a value of 0.58 eV, against a bar of 0.17", "least_change_taken_as_resolved": "0.75 eV"}}, "failed": {"barrier for electrons": "an error in a change of 0.83 eV, against a bar of 0.13 and 0.27 for predicting no change"}}, "warnings": "An alloy is one small ordered cell, the interfaces are undoped, and the atoms don't vibrate. Whether a layer could be grown, or would relax its strain, separate or take another structure, is untested. Each bulk layer keeps a centre of inversion, so a ferroelectric is calculated unpolarised. The superlattice's free planes can polarise. In five junctions with a titanate, barring their moves in the plane changed the r²SCAN line-up by up to 0.05 eV. Relaxed in the DFT code's r²SCAN, eleven alloys' lattice constants lay from 0.1% below to 0.8% above the interpolated ones, so an alloy's strains can be out by that much. Two B cations in equal amounts are in rock-salt order, whose gap may be far from a random alloy's. The layers share an AO plane at one interface and a BO₂ plane at the other, and the barriers are the mean of the two. Those planes leave no charge even where the cations' valences differ, so any electron gas is left out.", "definitions": "The barrier for electrons is the second layer's conduction edge less the first's, and that for holes is the first's valence edge less the second's. Of the four methods, the last is the result, and the only one that the check against measurements speaks of. The substrate only sets the lattice in the plane. Strain is positive under tension, against a lattice that in an alloy is interpolated linearly between calculated ones.", "barriers_from_the_first_layer_into_the_second_eV": {"r²SCAN": {"electrons": -0.09, "holes": 0.147}, "HSE06": {"electrons": -0.095, "holes": 0.146}, "dielectric-dependent hybrid": {"electrons": -0.062, "holes": 0.225}, "that hybrid with spin–orbit coupling": {"electrons": -0.082, "holes": 0.233}}, "calculated_alignment": "between straddling and staggered, as one barrier is under 0.1 eV", "layers": [{"material": "K₀.₅Ag₀.₅NbO₃", "is_an_ordered_model_of_an_alloy": true, "strains_along_the_cell_vectors_in_the_plane_percent": [1.43, 1.43], "principal_strains_in_the_plane_percent": [1.43, 1.43], "strain_along_the_growth_percent": -0.02, "mean_bonds_A": {"Nb–O": 2.0}, "mean_B_O_B_angles_degrees": {"in the plane": 179.9, "across the plane": 180.0}, "electronic_permittivity_r2scan": 6.26, "share_of_exact_exchange": 0.16, "orbitals_of_the_edges_r2scan": {"valence": {"O 2p": 0.849, "Ag 4d": 0.149}, "conduction": {"Nb 4d": 1.0}}, "gap_eV": {"r²SCAN": 1.855, "HSE06": 2.738, "dielectric-dependent hybrid": 2.734, "that hybrid with spin–orbit coupling": 2.705}, "structure_before_relaxing_A": {"symbols": ["O", "O", "O", "O", "O", "O", "O", "O", "O", "O", "O", "O", "Nb", "Nb", "Nb", "Nb", "K", "Ag", "K", "Ag"], "cell": [[5.683, 0.0, 0.0], [0.0, 5.683, 0.0], [0.0, 0.0, 7.856882]], "positions": [[1.278675, 1.562825, -0.196418], [4.120175, 1.278675, 0.196418], [1.562825, 4.404325, -0.196418], [4.404325, 4.120175, 0.196418], [0.284156, 0.0, 1.964221], [2.557344, 2.8415, 1.964221], [1.278675, 1.562825, 4.124859], [4.120175, 1.278675, 3.732023], [1.562825, 4.404325, 4.124859], [4.404325, 4.120175, 3.732023], [-0.284156, 0.0, 5.892662], [3.125656, 2.8415, 5.892662], [0.0, 0.0, 0.0], [2.8415, 2.8415, 0.0], [0.0, 0.0, 3.928441], [2.8415, 2.8415, 3.928441], [2.8415, 0.0, 1.964221], [0.0, 2.8415, 1.964221], [2.8415, 0.0, 5.892662], [0.0, 2.8415, 5.892662]]}, "structure_after_relaxing_A": {"symbols": ["O", "O", "O", "O", "O", "O", "O", "O", "O", "O", "O", "O", "Nb", "Nb", "Nb", "Nb", "K", "Ag", "K", "Ag"], "cell": [[5.683, 0.0, 0.0], [0.0, 5.683, 0.0], [0.0, 0.0, 7.922198]], "positions": [[1.419574, 1.421926, 7.922321], [4.263629, 1.422129, -0.000634], [1.419371, 4.260871, 7.922832], [4.263426, 4.261074, -0.000123], [-0.000475, 0.00043, 1.980549], [2.842163, 2.841161, 1.980549], [1.419574, 1.421926, 3.960975], [4.263629, 1.422129, 3.961733], [1.419371, 4.260871, 3.960465], [4.263426, 4.261074, 3.961222], [5.683475, -0.00043, 5.941648], [2.840837, 2.841839, 5.941648], [-0.0, 0.0, 0.0], [2.8415, 2.8415, 0.0], [-0.0, 0.0, 3.961099], [2.8415, 2.8415, 3.961099], [2.841508, 9e-06, 1.980549], [4.3e-05, 2.841559, 1.980549], [2.841492, -9e-06, 5.941648], [-4.3e-05, 2.841441, 5.941648]]}}, {"material": "KNbO₃", "is_an_ordered_model_of_an_alloy": false, "strains_along_the_cell_vectors_in_the_plane_percent": [0.55, 0.55], "principal_strains_in_the_plane_percent": [0.55, 0.55], "strain_along_the_growth_percent": -0.2, "mean_bonds_A": {"Nb–O": 2.004}, "mean_B_O_B_angles_degrees": {"in the plane": 180.0, "across the plane": 180.0}, "electronic_permittivity_r2scan": 5.76, "share_of_exact_exchange": 0.174, "orbitals_of_the_edges_r2scan": {"valence": {"O 2p": 1.0}, "conduction": {"Nb 4d": 1.0}}, "gap_eV": {"r²SCAN": 1.913, "HSE06": 2.79, "dielectric-dependent hybrid": 2.897, "that hybrid with spin–orbit coupling": 2.856}, "structure_before_relaxing_A": {"symbols": ["O", "O", "O", "O", "O", "O", "O", "O", "O", "O", "O", "O", "Nb", "Nb", "Nb", "Nb", "K", "K", "K", "K"], "cell": [[5.683, 0.0, 0.0], [0.0, 5.683, 0.0], [0.0, 0.0, 7.965814]], "positions": [[1.278675, 1.562825, -0.199174], [4.120175, 1.278675, 0.199174], [1.562825, 4.404325, -0.199174], [4.404325, 4.120175, 0.199174], [0.28411, 0.0, 1.991454], [2.55739, 2.8415, 1.991454], [1.278675, 1.562825, 4.182081], [4.120175, 1.278675, 3.783733], [1.562825, 4.404325, 4.182081], [4.404325, 4.120175, 3.783733], [-0.28411, 0.0, 5.974361], [3.12561, 2.8415, 5.974361], [0.0, 0.0, 0.0], [2.8415, 2.8415, 0.0], [0.0, 0.0, 3.982907], [2.8415, 2.8415, 3.982907], [2.8415, 0.0, 1.991454], [0.0, 2.8415, 1.991454], [2.8415, 0.0, 5.974361], [0.0, 2.8415, 5.974361]]}, "structure_after_relaxing_A": {"symbols": ["O", "O", "O", "O", "O", "O", "O", "O", "O", "O", "O", "O", "Nb", "Nb", "Nb", "Nb", "K", "K", "K", "K"], "cell": [[5.683, 0.0, 0.0], [0.0, 5.683, 0.0], [0.0, 0.0, 7.975807]], "positions": [[1.420755, 1.420757, 7.975786], [4.262255, 1.420743, 2.1e-05], [1.420745, 4.262257, 7.975786], [4.262245, 4.262243, 2.1e-05], [2.2e-05, 1.5e-05, 1.993952], [2.841478, 2.841515, 1.993952], [1.420755, 1.420757, 3.987924], [4.262255, 1.420743, 3.987883], [1.420745, 4.262257, 3.987924], [4.262245, 4.262243, 3.987883], [5.682978, -1.5e-05, 5.981855], [2.841522, 2.841485, 5.981855], [-0.0, -0.0, 0.0], [2.8415, 2.8415, 0.0], [-0.0, -0.0, 3.987904], [2.8415, 2.8415, 3.987904], [2.841485, -1e-06, 1.993952], [1.5e-05, 2.841499, 1.993952], [2.841515, 1e-06, 5.981855], [-1.5e-05, 2.841501, 5.981855]]}}], "superlattice": {"thicknesses_A": {"K₀.₅Ag₀.₅NbO₃": 21.8, "KNbO₃": 25.9}, "atoms_held": [1, 3, 6, 8, 11, 14, 17, 20, 23, 26, 29, 31, 34, 36, 39, 42, 45, 48, 51, 53, 56, 59, 63, 66, 70, 73, 76, 79, 82, 85, 89, 92, 95, 98, 102, 105, 108, 111, 115, 118], "structure_before_relaxing_A": {"symbols": ["O", "O", "O", "O", "O", "O", "O", "O", "O", "O", "O", "O", "O", "O", "O", "O", "O", "O", "O", "O", "O", "O", "O", "O", "O", "O", "O", "O", "O", "O", "O", "O", "O", "Nb", "Nb", "Nb", "Nb", "Nb", "Nb", "Nb", "Nb", "Nb", "Nb", "Nb", "K", "K", "K", "Ag", "Ag", "Ag", "K", "K", "Ag", "Ag", "Ag", "O", "O", "O", "O", "O", "O", "O", "O", "O", "O", "O", "O", "O", "O", "O", "O", "O", "O", "O", "O", "O", "O", "O", "O", "O", "O", "O", "O", "O", "O", "O", "O", "O", "O", "O", "O", "O", "O", "O", "Nb", "Nb", "Nb", "Nb", "Nb", "Nb", "Nb", "Nb", "Nb", "Nb", "Nb", "Nb", "Nb", "K", "K", "K", "K", "K", "K", "K", "K", "K", "K", "K", "K", "K"], "cell": [[5.683, 0.0, 0.0], [0.0, 5.683, 0.0], [0.0, 0.0, 47.707417]], "positions": [[1.419574, 1.421926, 0.000123], [1.419574, 1.421926, 7.922321], [1.419574, 1.421926, 15.844519], [4.263629, 1.422129, 7.921564], [4.263629, 1.422129, 15.843762], [1.419371, 4.260871, 0.000634], [1.419371, 4.260871, 7.922832], [1.419371, 4.260871, 15.84503], [4.263426, 4.261074, 7.922075], [4.263426, 4.261074, 15.844273], [5.682525, 0.00043, 1.980549], [5.682525, 0.00043, 9.902747], [5.682525, 0.00043, 17.824945], [2.842163, 2.841161, 1.980549], [2.842163, 2.841161, 9.902747], [2.842163, 2.841161, 17.824945], [1.419574, 1.421926, 3.960975], [1.419574, 1.421926, 11.883173], [1.419574, 1.421926, 19.805371], [4.263629, 1.422129, 3.961733], [4.263629, 1.422129, 11.883931], [4.263629, 1.422129, 19.806129], [1.419371, 4.260871, 3.960465], [1.419371, 4.260871, 11.882663], [1.419371, 4.260871, 19.804861], [4.263426, 4.261074, 3.961222], [4.263426, 4.261074, 11.88342], [4.263426, 4.261074, 19.805618], [0.000475, 5.68257, 5.941648], [0.000475, 5.68257, 13.863846], [2.840837, 2.841839, 5.941648], [2.840837, 2.841839, 13.863846], [2.840837, 2.841839, 21.786044], [0.0, 0.0, 0.0], [0.0, 0.0, 7.922198], [0.0, 0.0, 15.844396], [2.8415, 2.8415, 7.922198], [2.8415, 2.8415, 15.844396], [0.0, 0.0, 3.961099], [0.0, 0.0, 11.883297], [0.0, 0.0, 19.805495], [2.8415, 2.8415, 3.961099], [2.8415, 2.8415, 11.883297], [2.8415, 2.8415, 19.805495], [2.841508, 9e-06, 1.980549], [2.841508, 9e-06, 9.902747], [2.841508, 9e-06, 17.824945], [4.3e-05, 2.841559, 1.980549], [4.3e-05, 2.841559, 9.902747], [4.3e-05, 2.841559, 17.824945], [2.841492, 5.682991, 5.941648], [2.841492, 5.682991, 13.863846], [5.682957, 2.841441, 5.941648], [5.682957, 2.841441, 13.863846], [5.682957, 2.841441, 21.786044], [1.420755, 1.420757, 23.779975], [1.420755, 1.420757, 31.755782], [1.420755, 1.420757, 39.731589], [4.262255, 1.420743, 23.780017], [4.262255, 1.420743, 31.755824], [4.262255, 1.420743, 39.731631], [4.262255, 1.420743, 2.1e-05], [1.420745, 4.262257, 23.779975], [1.420745, 4.262257, 31.755782], [1.420745, 4.262257, 39.731589], [4.262245, 4.262243, 23.780017], [4.262245, 4.262243, 31.755824], [4.262245, 4.262243, 39.731631], [4.262245, 4.262243, 2.1e-05], [2.2e-05, 1.5e-05, 25.773948], [2.2e-05, 1.5e-05, 33.749755], [2.2e-05, 1.5e-05, 41.725562], [2.841478, 2.841515, 25.773948], [2.841478, 2.841515, 33.749755], [2.841478, 2.841515, 41.725562], [1.420755, 1.420757, 27.76792], [1.420755, 1.420757, 35.743727], [1.420755, 1.420757, 43.719534], [4.262255, 1.420743, 27.767879], [4.262255, 1.420743, 35.743686], [4.262255, 1.420743, 43.719493], [1.420745, 4.262257, 27.76792], [1.420745, 4.262257, 35.743727], [1.420745, 4.262257, 43.719534], [4.262245, 4.262243, 27.767879], [4.262245, 4.262243, 35.743686], [4.262245, 4.262243, 43.719493], [5.682978, 5.682985, 21.786044], [5.682978, 5.682985, 29.761851], [5.682978, 5.682985, 37.737658], [5.682978, 5.682985, 45.713465], [2.841522, 2.841485, 29.761851], [2.841522, 2.841485, 37.737658], [2.841522, 2.841485, 45.713465], [0.0, 0.0, 23.779996], [0.0, 0.0, 31.755803], [0.0, 0.0, 39.73161], [2.8415, 2.8415, 23.779996], [2.8415, 2.8415, 31.755803], [2.8415, 2.8415, 39.73161], [2.8415, 2.8415, -0.0], [0.0, 0.0, 27.7679], [0.0, 0.0, 35.743707], [0.0, 0.0, 43.719514], [2.8415, 2.8415, 27.7679], [2.8415, 2.8415, 35.743707], [2.8415, 2.8415, 43.719514], [2.841485, 5.682999, 25.773948], [2.841485, 5.682999, 33.749755], [2.841485, 5.682999, 41.725562], [1.5e-05, 2.841499, 25.773948], [1.5e-05, 2.841499, 33.749755], [1.5e-05, 2.841499, 41.725562], [2.841515, 1e-06, 21.786044], [2.841515, 1e-06, 29.761851], [2.841515, 1e-06, 37.737658], [2.841515, 1e-06, 45.713465], [5.682985, 2.841501, 29.761851], [5.682985, 2.841501, 37.737658], [5.682985, 2.841501, 45.713465]]}, "structure_after_relaxing_A": {"symbols": ["O", "O", "O", "O", "O", "O", "O", "O", "O", "O", "O", "O", "O", "O", "O", "O", "O", "O", "O", "O", "O", "O", "O", "O", "O", "O", "O", "O", "O", "O", "O", "O", "O", "Nb", "Nb", "Nb", "Nb", "Nb", "Nb", "Nb", "Nb", "Nb", "Nb", "Nb", "K", "K", "K", "Ag", "Ag", "Ag", "K", "K", "Ag", "Ag", "Ag", "O", "O", "O", "O", "O", "O", "O", "O", "O", "O", "O", "O", "O", "O", "O", "O", "O", "O", "O", "O", "O", "O", "O", "O", "O", "O", "O", "O", "O", "O", "O", "O", "O", "O", "O", "O", "O", "O", "O", "Nb", "Nb", "Nb", "Nb", "Nb", "Nb", "Nb", "Nb", "Nb", "Nb", "Nb", "Nb", "Nb", "K", "K", "K", "K", "K", "K", "K", "K", "K", "K", "K", "K", "K"], "cell": [[5.683, 0.0, 0.0], [0.0, 5.683, 0.0], [0.0, 0.0, 47.707417]], "positions": [[1.420177, 1.421205, 0.0003], [1.419574, 1.421926, 7.922321], [1.420859, 1.421634, 15.844736], [4.263629, 1.422129, 7.921564], [4.264383, 1.421941, 15.843953], [1.419974, 4.261592, 0.000811], [1.419371, 4.260871, 7.922832], [1.420656, 4.261163, 15.845247], [4.263426, 4.261074, 7.922075], [4.26418, 4.261262, 15.844464], [5.683272, 0.00043, 1.979657], [5.682525, 0.00043, 9.902747], [5.684491, 0.00043, 17.827438], [2.842419, 2.841161, 1.97964], [2.842163, 2.841161, 9.902747], [2.843023, 2.841161, 17.827335], [1.42057, 1.421591, 3.961811], [1.419574, 1.421926, 11.883173], [1.422736, 1.421178, 19.806277], [4.2641, 1.421881, 3.962822], [4.263629, 1.422129, 11.883931], [4.265396, 1.421562, 19.806278], [1.420367, 4.261206, 3.961301], [1.419371, 4.260871, 11.882663], [1.422533, 4.261619, 19.805767], [4.263897, 4.261322, 3.962311], [4.263426, 4.261074, 11.88342], [4.265193, 4.261641, 19.805767], [0.001083, 5.68257, 5.94136], [0.000475, 5.68257, 13.863846], [2.840852, 2.841839, 5.94135], [2.840837, 2.841839, 13.863846], [2.843299, 2.841839, 21.791745], [-2.8e-05, 0.0, 0.000564], [0.0, 0.0, 7.922198], [0.000967, 0.0, 15.845888], [2.8415, 2.8415, 7.922198], [2.842442, 2.8415, 15.845827], [0.000695, 0.0, 3.961135], [0.0, 0.0, 11.883297], [0.00237, 0.0, 19.809901], [2.842174, 2.8415, 3.961122], [2.8415, 2.8415, 11.883297], [2.84387, 2.8415, 19.809781], [2.842251, 9e-06, 1.977941], [2.841508, 9e-06, 9.902747], [2.843194, 9e-06, 17.826964], [0.000561, 2.841559, 1.989021], [4.3e-05, 2.841559, 9.902747], [0.00157, 2.841559, 17.826143], [2.84189, 5.682991, 5.941366], [2.841492, 5.682991, 13.863846], [5.68325, 2.841441, 5.943181], [5.682957, 2.841441, 13.863846], [5.685375, 2.841441, 21.775608], [1.42226, 1.421564, 23.777452], [1.420755, 1.420757, 31.755782], [1.421014, 1.420798, 39.73146], [4.265381, 1.421642, 23.776439], [4.262255, 1.420743, 31.755824], [4.262733, 1.420871, 39.73139], [4.262873, 1.421401, 0.000187], [1.42225, 4.26145, 23.777452], [1.420745, 4.262257, 31.755782], [1.421004, 4.262216, 39.73146], [4.265371, 4.261344, 23.776439], [4.262245, 4.262243, 31.755824], [4.262723, 4.262115, 39.73139], [4.262863, 4.261585, 0.000187], [0.001685, 1.5e-05, 25.771277], [2.2e-05, 1.5e-05, 33.749755], [-0.000531, 1.5e-05, 41.725119], [2.843491, 2.841515, 25.771097], [2.841478, 2.841515, 33.749755], [2.842228, 2.841515, 41.725139], [1.421995, 1.420996, 27.764888], [1.420755, 1.420757, 35.743727], [1.420439, 1.421232, 43.719172], [4.263966, 1.421029, 27.764914], [4.262255, 1.420743, 35.743686], [4.262936, 1.421188, 43.720188], [1.421985, 4.262018, 27.764888], [1.420745, 4.262257, 35.743727], [1.420429, 4.261782, 43.719172], [4.263956, 4.261957, 27.764914], [4.262245, 4.262243, 35.743686], [4.262926, 4.261798, 43.720188], [5.685646, 5.682985, 21.791902], [5.683273, 5.682985, 29.760728], [5.682978, 5.682985, 37.737658], [5.683518, 5.682985, 45.71239], [2.842131, 2.841485, 29.760667], [2.841522, 2.841485, 37.737658], [2.84161, 2.841485, 45.712439], [0.002313, 0.0, 23.775824], [0.0, 0.0, 31.755803], [0.000303, 0.0, 39.731734], [2.843746, 2.8415, 23.775679], [2.8415, 2.8415, 31.755803], [2.84183, 2.8415, 39.731754], [2.841606, 2.8415, 0.000573], [0.001439, 0.0, 27.766271], [0.0, 0.0, 35.743707], [0.000187, 0.0, 43.719311], [2.842941, 2.8415, 27.766166], [2.8415, 2.8415, 35.743707], [2.841706, 2.8415, 43.719337], [2.843477, 5.682999, 25.77403], [2.841485, 5.682999, 33.749755], [2.841587, 5.682999, 41.724512], [0.001743, 2.841499, 25.766442], [1.5e-05, 2.841499, 33.749755], [0.000309, 2.841499, 41.724563], [2.843965, 1e-06, 21.791442], [2.842071, 1e-06, 29.762321], [2.841515, 1e-06, 37.737658], [2.841788, 1e-06, 45.710096], [5.683705, 2.841501, 29.762326], [5.682985, 2.841501, 37.737658], [5.683385, 2.841501, 45.71864]]}}, "run_times": ["r²SCAN relaxation of a strained layer in the DFT code, 4 runs (20 atoms): 21 to 53 s each on 16 vCPUs (AMD EPYC, Intel Xeon).", "r²SCAN bands and permittivity of a strained layer in the DFT code, 2 runs (20 atoms): 80 to 143 s each on 16 vCPUs (AMD EPYC, Intel Xeon).", "r²SCAN, HSE06, dielectric-dependent hybrid and spin–orbit levels of a strained layer in the DFT code, 2 runs (20 atoms): 98 to 115 s each on 16 vCPUs (AMD EPYC, Intel Xeon).", "r²SCAN relaxation of the superlattice (120 atoms): 391 s on 16 vCPUs (AMD EPYC)."]}